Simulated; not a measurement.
{"material": "amorphous SiO₂/largely crystalline HfO₂ with an oxide layer of 50% P and 50% Zr", "family": "dipole layers between amorphous silica and largely crystalline hafnia", "design": {"dopant": "Zr", "codopant": "P", "share": 50}, "added_cations_1e14_per_cm2": {"P": 3.63, "Zr": 3.63}, "method": "Learned potentials made this structure. NEP89 quenched the two films, and PET-MAD relaxed them, and then, with every mass set to 25 u, melted the middle of the stack at 5000 K, held it at 3200 K for 4.5 ps, cooled it to 1400 K in 9 ps and then to 100 K, and relaxed it. r²SCAN at 500 eV (PAW, Γ point, dipole correction) then relaxed it for up to 12 steps, towards 0.12 eV/Å. Atoms tagged 0 stayed where the potentials put them, and those tagged 2 moved as one body. The undoped stacks' and crystalline oxides' values were calculated beforehand in the DFT code, with the same PAW files. A threshold shift is the vacuum step of a blank, which is the same stack with a layer of HfO₂, less this stack's. In trials with P alone, no chain of bonds joined the silica to the hafnia in 3 of 16 cells. The shift of such a cell is that of two separate faces with the oxide between them, and not of a bonded gate stack.", "check_against_measurements": "This method missed its check: for six elements, differences between mean shifts were 0.32 V off, where 0.25 was allowed and predicting no change gives 0.44. That supports a large change's direction, and not its size. The other quantities are unchecked. No measured shift was compared for P. No measured shift was compared for Zr.", "limits": "There is no silicon channel, gate metal or fixed charge, and the layer was put at the interface by hand. The potentials have no explicit long-range electrostatics. PET-MAD's energies favour large dipoles more than r²SCAN's do, so it probably exaggerates differences between layers. The slab's free faces can set its gap. The melt's height is fixed by an assumed volume for each oxide, which the added thickness mostly repeats.", "note": "This is one small glass. Its step scatters from glass to glass by 0.6 to 1.2 V, depending on the layer, so only the mean of many is a prediction. A state's shares are as the DFT code divides it among the atoms, and another division would give other shares.", "zero_of_the_shifts": "The blank only adds HfO₂ to HfO₂, which should shift nothing, yet its vacuum step lies 0.26 ± 0.05 V from that of the stack with no layer, for an unknown cause. So the zero of these shifts is unsure by about that much, and those from the blank were mostly more negative than the measured ones.", "threshold_shift_of_all_cells_V": {"mean": -0.347, "standard_error": 0.082, "cells": 127, "mean_from_the_stack_with_no_layer": -0.082}, "r2SCAN": {"vacuum_step_hafnia_less_silica_eV": 1.325, "slab_gap_eV": 1.028, "highest_filled_state_shares": {"O": 0.95, "Si": 0.0, "Hf": 0.05, "P": 0.0, "Zr": 0.0}, "lowest_empty_state_shares": {"O": 0.46, "Si": 0.54, "Hf": 0.0, "P": 0.0, "Zr": 0.0}, "threshold_shift_V": -3.021, "largest_force_left_eV_per_angstrom": 0.214, "dopants": {"P": {"effective_coordination_number": 3.91, "oxygen_bond_angstrom": 1.533, "share_of_its_oxygens_on_Si": 0.13, "share_of_its_oxygens_on_Hf": 0.2}, "Zr": {"effective_coordination_number": 4.52, "oxygen_bond_angstrom": 2.024, "share_of_its_oxygens_on_Si": 0.17, "share_of_its_oxygens_on_Hf": 0.28}}, "Si_O_Si_bridges": 45, "oxygens_on_one_Si": 5, "O_O_bonds": 0}, "structure_from_the_learned_potentials": {"cell_angstrom": [10.5, 10.5, 30.0], "elements": "O O O O O Si Si O O O O O O O Si O O Si O O O Si Si Si Si O O Si O O O Si O Si O O O O O O O Si O O O Si O Si O O Si Si O O Si O Si O O Si Si O O O Si O Si O O Si O Si O O O O Hf Hf O Hf Hf O O O O O O O O Hf O O Hf Hf O Hf O Hf Hf O O O Hf O Hf Hf O Hf O Hf O O O O Hf O Hf Hf O Hf O Hf O Hf O O O O O O O O O O O O O O O Hf Hf Hf O O P O O O O P Zr O O O Zr P O O O O O O O P O O Zr Zr O O", "tags": "00010000110000011110000101110100111110010010011010111110110100111001111021121221221111122221212221111121122211212212122211121112221211222121211211111111111111111111111111", "positions_angstrom": [[8.595, 2.858, 5.309], [7.49, 2.323, 7.619], [4.572, 2.184, 7.903], [4.367, 7.532, 12.2], [8.938, 7.068, 8.56], [7.246, 3.088, 6.21], [4.482, 1.883, 6.314], [7.182, 4.684, 6.492], [1.039, 3.091, 10.466], [3.927, 0.246, 9.819], [0.291, 10.341, 7.973], [3.583, 8.041, 5.857], [9.866, 8.601, 6.267], [5.073, 6.066, 6.421], [10.054, 2.414, 5.911], [0.134, 5.795, 14.179], [2.0, 6.385, 12.276], [4.57, 1.699, 9.514], [3.638, 2.796, 10.298], [5.875, 2.416, 5.63], [7.478, 7.368, 6.459], [3.532, 6.531, 6.461], [8.811, 2.454, 8.541], [4.251, 9.092, 12.773], [6.568, 6.095, 6.996], [9.071, 3.812, 9.528], [1.492, 10.044, 10.304], [2.383, 2.756, 11.325], [2.935, 6.519, 7.982], [3.28, 5.506, 10.251], [10.207, 0.818, 5.573], [3.209, 9.513, 6.444], [2.452, 3.659, 12.695], [9.072, 8.236, 11.469], [0.018, 0.032, 12.465], [2.263, 1.322, 11.986], [9.014, 1.149, 9.464], [2.65, 5.409, 5.647], [6.499, 6.269, 8.616], [6.014, 1.54, 10.288], [4.184, 0.282, 6.069], [2.167, 3.931, 6.188], [0.783, 5.472, 9.43], [8.343, 9.506, 8.086], [10.048, 2.59, 7.521], [7.768, 6.61, 9.5], [5.64, 2.248, 12.771], [9.527, 10.202, 8.983], [7.863, 7.122, 10.965], [0.786, 3.398, 5.485], [3.171, 6.84, 11.271], [1.531, 10.414, 11.906], [9.523, 9.158, 10.222], [3.022, 8.066, 10.217], [0.437, 6.085, 12.661], [2.064, 4.099, 7.823], [2.877, 9.538, 9.596], [2.648, 9.458, 12.626], [1.741, 9.798, 5.849], [10.492, 4.316, 10.275], [8.673, 8.107, 7.291], [3.147, 9.31, 8.047], [10.305, 7.453, 12.04], [5.34, 10.143, 12.13], [8.96, 0.019, 13.052], [3.262, 2.797, 5.784], [2.335, 5.307, 8.893], [7.821, 0.927, 12.269], [9.1, 0.258, 14.636], [6.218, 1.052, 11.881], [8.381, 9.052, 12.624], [0.245, 10.005, 6.383], [3.92, 2.803, 24.624], [5.985, 1.165, 15.616], [5.341, 1.08, 19.118], [1.478, 2.802, 24.685], [9.122, 1.001, 20.557], [2.628, 4.551, 24.259], [9.128, 8.051, 22.671], [1.149, 9.845, 19.017], [0.039, 6.301, 23.161], [9.169, 9.806, 24.621], [4.955, 6.293, 20.958], [2.371, 6.353, 20.815], [6.645, 5.943, 17.057], [5.045, 9.817, 21.039], [7.33, 7.718, 19.509], [9.168, 2.806, 24.623], [6.727, 2.803, 24.678], [2.627, 1.051, 24.258], [6.408, 1.054, 22.86], [10.213, 8.185, 18.992], [7.874, 4.553, 24.252], [3.523, 4.603, 20.568], [1.478, 9.8, 24.684], [0.041, 2.803, 23.155], [9.13, 1.06, 22.667], [1.146, 2.83, 19.215], [3.711, 1.065, 20.488], [7.67, 10.29, 17.984], [3.489, 2.276, 14.563], [0.929, 10.243, 16.961], [2.627, 8.05, 24.261], [10.289, 1.108, 18.965], [0.992, 6.374, 19.187], [5.289, 6.304, 23.151], [6.404, 4.554, 22.861], [7.874, 8.052, 24.253], [7.245, 4.942, 19.767], [6.183, 2.984, 19.324], [3.88, 1.054, 22.673], [7.793, 9.97, 20.636], [6.728, 6.304, 24.676], [3.921, 9.806, 24.63], [8.991, 8.202, 20.509], [3.879, 8.057, 22.674], [3.521, 8.088, 20.555], [7.877, 1.054, 24.25], [1.156, 1.052, 22.869], [0.043, 9.801, 23.154], [9.968, 6.324, 20.914], [8.981, 4.417, 20.531], [2.545, 2.792, 20.775], [5.29, 2.803, 23.152], [7.014, 8.9, 14.802], [10.2, 4.496, 19.038], [10.341, 2.777, 21.022], [1.154, 4.554, 22.873], [1.48, 6.301, 24.691], [3.923, 6.304, 24.627], [10.36, 9.816, 20.99], [6.728, 9.804, 24.679], [4.844, 4.438, 19.036], [2.523, 9.88, 20.672], [9.125, 4.559, 22.668], [3.876, 4.557, 22.671], [9.169, 6.302, 24.632], [2.194, 8.072, 18.963], [1.156, 8.047, 22.872], [6.26, 9.636, 19.303], [5.289, 9.804, 23.155], [5.87, 6.314, 19.012], [5.065, 2.83, 21.058], [6.405, 8.054, 22.862], [5.628, 8.55, 15.332], [5.373, 7.013, 15.169], [6.982, 3.223, 17.418], [10.178, 4.94, 11.72], [8.776, 1.891, 16.491], [2.293, 3.132, 14.21], [0.264, 1.318, 16.149], [0.917, 2.948, 17.054], [2.165, 4.609, 19.034], [4.276, 6.279, 17.338], [5.504, 2.77, 14.674], [8.068, 3.294, 16.35], [7.877, 2.554, 20.314], [4.517, 9.117, 14.384], [2.371, 1.131, 18.904], [1.004, 2.303, 14.383], [5.06, 4.627, 15.492], [0.912, 6.317, 17.177], [5.577, 9.152, 16.708], [5.301, 5.878, 16.321], [9.082, 4.401, 16.472], [7.465, 3.366, 14.948], [0.519, 4.918, 16.031], [7.463, 0.027, 16.104], [4.886, 8.152, 19.09], [2.262, 4.395, 15.034]]}, "structure_after_r2SCAN": {"cell_angstrom": [10.5, 10.5, 30.0], "elements": "O O O O O Si Si O O O O O O O Si O O Si O O O Si Si Si Si O O Si O O O Si O Si O O O O O O O Si O O O Si O Si O O Si Si O O Si O Si O O Si Si O O O Si O Si O O Si O Si O O O O Hf Hf O Hf Hf O O O O O O O O Hf O O Hf Hf O Hf O Hf Hf O O O Hf O Hf Hf O Hf O Hf O O O O Hf O Hf Hf O Hf O Hf O Hf O O O O O O O O O O O O O O O Hf Hf Hf O O P O O O O P Zr O O O Zr P O O O O O O O P O O Zr Zr O O", "tags": "00010000110000011110000101110100111110010010011010111110110100111001111021121221221111122221212221111121122211212212122211121112221211222121211211111111111111111111111111", "positions_angstrom": [[8.595, 2.858, 5.309], [7.49, 2.323, 7.619], [4.572, 2.184, 7.903], [4.362, 7.622, 12.086], [8.938, 7.068, 8.56], [7.246, 3.088, 6.21], [4.482, 1.883, 6.314], [7.182, 4.684, 6.492], [1.039, 3.04, 10.42], [3.897, 0.255, 9.784], [0.291, 10.341, 7.973], [3.583, 8.041, 5.857], [9.866, 8.601, 6.267], [5.073, 6.066, 6.421], [10.054, 2.414, 5.911], [0.098, 6.076, 14.116], [2.05, 6.384, 12.27], [4.556, 1.704, 9.524], [3.62, 2.804, 10.287], [5.875, 2.416, 5.63], [7.478, 7.368, 6.459], [3.532, 6.531, 6.461], [8.811, 2.454, 8.541], [4.149, 9.15, 12.72], [6.568, 6.095, 6.996], [9.08, 3.797, 9.527], [1.444, 10.16, 10.253], [2.368, 2.76, 11.331], [2.935, 6.519, 7.982], [3.301, 5.537, 10.22], [10.207, 0.818, 5.573], [3.209, 9.513, 6.444], [2.42, 3.739, 12.622], [9.122, 8.217, 11.454], [-0.033, 0.114, 12.387], [2.279, 1.342, 12.026], [9.015, 1.149, 9.443], [2.65, 5.409, 5.647], [6.499, 6.269, 8.616], [5.991, 1.551, 10.284], [4.184, 0.282, 6.069], [2.167, 3.931, 6.188], [0.784, 5.444, 9.428], [8.343, 9.506, 8.086], [10.048, 2.59, 7.521], [7.748, 6.672, 9.502], [5.744, 2.318, 12.772], [9.527, 10.202, 8.983], [7.845, 7.15, 10.967], [0.786, 3.398, 5.485], [3.154, 6.883, 11.231], [1.474, 10.474, 11.878], [9.469, 9.194, 10.226], [2.871, 8.082, 10.171], [0.472, 6.119, 12.597], [2.064, 4.099, 7.823], [2.814, 9.575, 9.587], [2.545, 9.436, 12.53], [1.741, 9.798, 5.849], [10.504, 4.279, 10.291], [8.673, 8.107, 7.291], [3.147, 9.31, 8.047], [10.409, 7.369, 11.706], [5.208, 10.225, 12.087], [8.942, -0.008, 13.051], [3.262, 2.797, 5.784], [2.335, 5.307, 8.893], [7.782, 0.765, 12.161], [9.092, 0.354, 14.586], [6.19, 1.063, 11.892], [8.58, 8.92, 12.743], [0.245, 10.005, 6.383], [4.134, 3.419, 24.528], [6.009, 1.653, 15.67], [5.551, 1.664, 19.048], [1.692, 3.418, 24.588], [9.367, 1.625, 20.445], [2.841, 5.168, 24.163], [9.342, 8.667, 22.574], [1.394, 10.375, 18.99], [0.253, 6.917, 23.064], [9.382, 10.423, 24.524], [5.182, 6.904, 20.83], [2.582, 6.95, 20.727], [6.872, 6.326, 16.957], [5.262, 10.409, 20.959], [7.55, 8.292, 19.46], [9.382, 3.422, 24.527], [6.94, 3.42, 24.581], [2.84, 1.667, 24.162], [6.621, 1.67, 22.763], [10.436, 8.769, 18.921], [8.087, 5.169, 24.155], [3.76, 5.218, 20.483], [1.692, 10.416, 24.587], [0.255, 3.419, 23.058], [9.344, 1.676, 22.57], [1.388, 3.466, 19.181], [3.928, 1.667, 20.415], [7.8, 10.691, 17.804], [3.559, 2.614, 14.56], [1.203, 10.686, 16.959], [2.841, 8.666, 24.164], [10.426, 1.74, 18.708], [1.196, 6.964, 19.092], [5.503, 6.92, 23.054], [6.617, 5.17, 22.764], [8.088, 8.669, 24.156], [7.461, 5.526, 19.651], [6.396, 3.584, 19.229], [4.094, 1.67, 22.576], [8.04, 10.602, 20.511], [6.941, 6.92, 24.58], [4.134, 10.422, 24.534], [9.207, 8.804, 20.427], [4.092, 8.674, 22.577], [3.76, 8.663, 20.469], [8.091, 1.67, 24.154], [1.369, 1.669, 22.772], [0.256, 10.417, 23.057], [10.178, 6.924, 20.807], [9.186, 5.022, 20.434], [2.776, 3.413, 20.714], [5.503, 3.419, 23.055], [6.787, 9.585, 14.331], [10.404, 5.092, 18.935], [10.566, 3.366, 20.905], [1.367, 5.17, 22.777], [1.694, 6.917, 24.595], [4.137, 6.92, 24.531], [10.596, 10.457, 20.858], [6.942, 10.42, 24.582], [5.061, 5.051, 18.924], [2.765, 10.451, 20.599], [9.339, 5.175, 22.572], [4.09, 5.174, 22.574], [9.382, 6.919, 24.536], [2.43, 8.638, 18.865], [1.369, 8.664, 22.775], [6.473, 10.23, 19.261], [5.503, 10.42, 23.058], [6.106, 6.909, 18.88], [5.287, 3.446, 20.952], [6.619, 8.671, 22.765], [5.672, 8.908, 15.094], [5.807, 7.349, 14.954], [7.153, 3.653, 17.304], [10.242, 4.872, 11.754], [8.828, 2.245, 16.229], [2.313, 3.391, 14.204], [0.382, 1.799, 16.456], [1.188, 3.512, 17.046], [2.393, 5.212, 18.949], [4.526, 6.883, 17.121], [5.562, 3.144, 14.605], [8.176, 3.676, 16.178], [8.102, 3.152, 20.197], [4.317, 9.169, 14.341], [2.536, 1.729, 18.882], [1.057, 2.568, 14.497], [5.194, 5.033, 15.441], [1.054, 6.831, 17.073], [5.759, 9.451, 16.485], [5.548, 6.31, 16.19], [9.25, 4.72, 16.333], [7.532, 3.799, 14.796], [0.666, 5.356, 16.013], [7.476, 0.399, 15.944], [5.115, 8.752, 18.974], [2.307, 4.759, 14.844]]}, "run_times": ["melt and quench of 2 cells with the learned potential PET-MAD, 64 runs (170 atoms): 2,089 to 5,265 s each on 4 vCPUs (AMD EPYC, Intel Xeon).", "r²SCAN relaxation, 128 runs (170 atoms): 126 to 1,198 s each on 16 vCPUs (AMD EPYC, Intel Xeon).", "HSE06 single point, 4 runs (170 atoms): 763 to 935 s each on 16 vCPUs (Intel Xeon)."]}